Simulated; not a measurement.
{"title": "A matched pair for the selective deposition of Mo: MoCl₅, with aniline as the inhibitor, on Mo(110) and on hydroxylated cristobalite", "precursor": "MoCl₅ [molybdenum pentachloride]", "inhibitor": "aniline", "co-reactant": "H₂ [hydrogen]", "series": ["Selective deposition: MoCl₅ [molybdenum pentachloride], after aniline, on two surfaces. The first is bare Mo(110), and the second is each member in turn"], "method": "Plane-wave PAW DFT, on periodic slabs. Learned potentials quenched any glass and proposed the poses and paths, and r²SCAN+rVV10 refined the lowest, so it gives the structures, bond lengths and charges. The other functionals' energies are single points on those structures, with hybrids only where the slab has a gap. A lower pose or path may exist, and only a few sorts of first reaction were searched. On a layer those were up to three sorts at what is left of the surface, and one attack on the inhibitor.", "known_errors": "Such calculations failed our test of whether they predict a measured selectivity. A kinetic rule, which we fixed beforehand, turned their energies into a call of growth on one surface, on the other, or with no selectivity. It was right for 22 of 50 published cases (44%), where always saying “no selectivity” is right for 25. Of the 25 selective cases it got 6 and had 3 backwards, and it called 9 of the other 25 selective. Where all the functionals agreed it was right for 19 of 38. On 24 further cases it got 11, as does that same guess. This tests the slabs, the energies and that rule together, and says nothing of any one energy's accuracy. The simpler comparisons of rates that are given here weren't tested themselves, and neither they nor the methods' agreement should be read as a forecast of whether or where a film grows. Each surface is one small, ideal patch, which is taken to stay as it is. A rate is that of the most reactive site that was found, however scarce, so a face with few such sites can seem as reactive as one with many. Steps, grain boundaries, dirt, later reactions, the precursor's decomposition in the gas and the growth of nuclei are left out, so a ratio of first steps' rates isn't a film's selectivity. This method's transition states missed our check against measurements: r²SCAN+rVV10 put 18 of 19, mostly of small molecules on silicon and metals, lower against the gas than experiments do, and was off by 0.38 eV on average (76% of their mean size, or 3.7 decades in a rate at 250 °C), and rev-vdW-DF2 by 0.30 eV (59%). A second check judged r²SCAN+rVV10's mean errors by pass marks that we fixed beforehand. Its measurements are mostly of small molecules, and its desorptions mostly of weakly bound ones, near 200 K. The 55 free-energy barriers to desorption from metals were 22% off, mostly too high, which passes, but is no better than guessing one value for all (rev-vdW-DF2 was 30% off, mostly too low, and misses). Without Au and Ag r²SCAN+rVV10's error is 32%, which would miss. The 31 on bare oxides and graphite were 18% off, which passes (rev-vdW-DF2 was 29% off, and misses). The 20 prefactors of desorption were 1.5 decades off, mostly too high, which only just passes, but is no better than guessing one value for all. The 16 free-energy barriers to a first reaction on metals were 26% off, mostly too low, which misses (rev-vdW-DF2 was 26% off, mostly too low, and misses). The 14 free-energy barriers to a layer's decomposition on metals were 51% off, mostly too high, which misses, and is no better than guessing one value for all (rev-vdW-DF2 was 50% off, and misses). The worst was four times too high, in a perfect layer that left its fragments no free site, and 3 more layers gave no value. The 10 chances that a precursor reacts at a collision were 4.2 decades off, too high in 8, which misses, and is no better than guessing one value for all (rev-vdW-DF2 was 4.0 decades off, too high in 8, and misses). About half of those references are our estimates from the dose that saturates a face, whereas the calculation is for its best site. The 12 chances that H₂ or CH₄ reacts at a collision with a metal were 1.6 decades off, too high in 12, which passes (rev-vdW-DF2 was 1.0 decades off, too high in 10, and passes). The 43 full layers' densities were 27% off, which misses. On metals the outcome was right for 42 of 43 molecules that react on heating, and 18 of 27 that leave whole, which misses. Another 5 of its slowest cases hadn't ended. No rate was checked for a precursor of Mo, Ru or Hf, on a native oxide, or for any precursor on a layer.", "definitions": "Energies are electronic ones, in eV, with no zero-point term. A binding energy, a top and a reaction energy count from the surface and the molecule apart, and are negative where they lie lower. A reaction's top is its highest saddle, or what stands in for one, and its products may lie higher still. Its barrier is that top above the whole molecule's bound state, as it's given. No barrier was searched between that state and the gas or a path's start, so the desorption barrier is taken as the binding's size. A reaction's values are those of the site where its path was followed, and its product may lie lower at another. A table of the fastest reaction's rates takes each method's own fastest at each temperature. Where an earlier saddle is given, though, it does lie between the gas and the bound state, and the top is the highest after it. But on a layer each reaction's way in from the gas was followed too, and gives the top where it's the harder step. A layer's loss counts from the intact layer, with any co-reactant apart. It's that of one of the better-held molecules, so a weaker one may go sooner, and the last ones later. A method that has no value for it is given r²SCAN+rVV10's in the fates. Those and the uptakes are a freshly dosed layer's, before any co-reactant. A star marks what is bound to the surface, and ·H a molecule or ligand that has taken up a hydrogen.", "rates": {"about": "Rates are by transition-state theory, from each named method's energies on r²SCAN+rVV10's structures, with a value for each temperature. The spread is the range of the methods' logarithms. rev-vdW-DF2 and optB88-vdW are close kin, so their agreement shows little. Gases are ideal, with their translation, rigid rotation, symmetry number and spin. Calculated vibrations are r²SCAN+rVV10's harmonic ones, of the whole molecule and of the surface's light atoms that it engages. A small imaginary one counts as real, and any under 50 cm⁻¹ is raised to that. Vibrations from the clean face are r²SCAN+rVV10's harmonic ones for the same sort of state without the inhibitor, so they leave out any entropy that crowding takes. Estimated vibrations come from a rule of ours, which turns a gas's rigid motions into soft vibrations and is fitted to calculated ones, so their prefactors are only typical ones. On 919 calculated states, most of them outside that fit, it misses the free energy's thermal part by 12% on average (about 13-fold in a rate at 280 °C), and by far more with bulky ligands, so it's shifted to match a like calculated state where there is one. Every site is taken to cover 0.2 nm², to match the calculated one, to ignore its neighbours and to trap each molecule that strikes it while it's empty. Desorption follows from that by detailed balance. Where an earlier saddle lies between the gas and the bound molecule, desorption has to cross that too. “At once” marks a constant over kT/h, about 10¹³ s⁻¹, where this theory fails and no spread is given. A reaction's rate is how fast an unreacted site is converted for good, if that were its only reaction. A product can fall back until its by-product leaves, or until a further step uses it up, which is assumed to take a second. Only the time that a site spends unreacted is counted, so a rate can exceed that step's. A reaction with no barrier, whose product lies below the bound molecule, is taken straight from the gas, with no wait as that molecule, so its rate is an upper limit. A layer's group that leaves as a molecule counts as lost only once it's in the gas. An H atom that splits off an arriving molecule on a metal is assumed not to return. The rate includes the wait for a molecule, so it can't exceed the collisions, and methods that all reach that limit may still differ on the barrier. Tunnelling, other conformers and a weakly bound molecule's free gliding are left out, so the spread isn't the whole error. These are single steps on an ideal face, and not rates of growth.", "celsius": [250, 400, 550], "pressures_Pa": {"precursor": 10, "inhibitor": 100, "co-reactant": 100}}, "surfaces": {"Mo(110)": {"is": "bare Mo(110)", "work_function_eV": {"r²SCAN+rVV10": 4.74}}, "hydroxylated cristobalite": {"is": "α-cristobalite SiO₂(101) with 4.9 single silanols per nm²", "slab's_band_edges_from_the_vacuum_eV": {"r²SCAN+rVV10": {"highest_filled": -8.31, "lowest_empty": -1.59}, "HSE06-D3(BJ)": {"highest_filled": -9.17, "lowest_empty": -1.4}}}}, "precursor_on_the_clean_surfaces": {"Mo(110)": {"cell": "1.12 nm², 64 atoms before the gas, 3×3 k-points and 510 eV", "doubts": ["Some of these results are doubtful; see the notes after them."], "whole_molecule": {"held_by": "4 bonds between its Mo and the face's Mo and 8 bonds between its Cl and the face's Mo", "shortest_distances_Å": {"its Mo to the face's Mo": 2.58, "its Cl to the face's Mo": 2.41}, "its_most_stretched_bond": "Mo–Cl, by 16%", "bader_charge_of_the_bound_molecule_e": -1.8, "binding_energy_eV": {"r²SCAN+rVV10": -6.78, "rev-vdW-DF2": -6.31, "optB88-vdW": -6.23, "spread": "0.55 eV (8%)"}, "vibrations": "calculated", "desorption": {"log10_prefactor_per_second_at_400_C": 17.4, "log10_rate_constant_per_second": {"r²SCAN+rVV10": [-46.6, -32.3, -23.3], "rev-vdW-DF2": [-42.0, -28.8, -20.4], "optB88-vdW": [-41.3, -28.2, -19.9], "spread": [5.3, 4.1, 3.4]}}}, "fastest_reaction_by_r²SCAN+rVV10_at_400_C": {"equation": "MoCl₅ → MoCl₄* + Cl*", "doubts": ["Some of these results are doubtful; see the notes after them."], "sort": "scission of its Mo–Cl bond", "bader_charge_of_the_gas's_atoms_at_its_end_e": -2.19, "reaction_energy_eV": {"r²SCAN+rVV10": -7.56, "rev-vdW-DF2": -6.98, "optB88-vdW": -6.85, "spread": "0.71 eV (9%)"}, "vibrations": "calculated", "notes_on_the_results": {"doubts": ["No barrier was found on the path to its product, so its rate is an upper limit."]}}, "log10_rate_of_the_fastest_reaction_per_site_per_second": {"r²SCAN+rVV10": [4.1, 4.1, 4.0], "rev-vdW-DF2": [4.1, 4.1, 4.0], "optB88-vdW": [4.1, 4.1, 4.0], "spread": [0.0, 0.0, 0.0]}, "notes_on_the_results": {"doubts": ["The search for poses also met a reacted state (MoCl₅ → MoCl₃* + Cl* + Cl*) at about -7.7 eV in r²SCAN+rVV10, below the bound molecule and every product on the surface that is given. No path to it is given, so the molecule may be held more firmly than these values and rates suggest."]}}, "hydroxylated cristobalite": {"cell": "1.63 nm², 112 atoms before the gas, 1×1 k-points and 540 eV", "doubts": ["Some of these results are doubtful; see the notes after them."], "whole_molecule": {"held_by": "1 bond between its Mo and the face's O and 4 hydrogen bonds between its Cl and the face's H", "shortest_distances_Å": {"its Mo to the face's O": 1.86, "its Cl to the face's H": 1.83}, "its_most_stretched_bond": "Mo–Cl, by 13%", "bader_charge_of_the_bound_molecule_e": -0.26, "binding_energy_eV": {"r²SCAN+rVV10": -1.05, "rev-vdW-DF2": -0.86, "optB88-vdW": -1.07, "HSE06-D3(BJ)": -1.16, "spread": "0.30 eV (29%)"}, "vibrations": "calculated and estimated", "desorption": {"log10_prefactor_per_second_at_400_C": 12.7, "log10_rate_constant_per_second": {"r²SCAN+rVV10": [6.9, 8.2, 9.0], "rev-vdW-DF2": [7.0, 8.2, 9.1], "optB88-vdW": [7.0, 8.3, 9.1], "HSE06-D3(BJ)": [6.3, 7.7, 8.6], "spread": [0.7, 0.6, 0.5]}}}, "fastest_reaction_by_r²SCAN+rVV10_at_400_C": {"equation": "O–H* + MoCl₅ → O–MoCl₄* + HCl", "doubts": ["Some of these results are doubtful; see the notes after them."], "sort": "exchange of its Cl with the face's O–H", "lengths_at_its_top_Å": {"O–H, parting": 1.3, "H–Cl, forming": 1.49, "Mo–O, forming": 1.85}, "earlier_saddle_on_the_way_to_the_bound_molecule_eV": {"r²SCAN+rVV10": -0.44, "rev-vdW-DF2": -0.26, "optB88-vdW": -0.48, "HSE06-D3(BJ)": -0.49, "spread": "0.23 eV (52%)"}, "barrier_eV": {"r²SCAN+rVV10": 0.06, "rev-vdW-DF2": 0.04, "optB88-vdW": 0.04, "HSE06-D3(BJ)": 0.08, "spread": "0.04 eV"}, "top_eV": {"r²SCAN+rVV10": -0.99, "rev-vdW-DF2": -0.82, "optB88-vdW": -1.03, "HSE06-D3(BJ)": -1.08, "spread": "0.26 eV (26%)"}, "reaction_energy_with_the_by_product_in_the_gas_eV": {"r²SCAN+rVV10": -0.53, "rev-vdW-DF2": -0.44, "optB88-vdW": -0.62, "HSE06-D3(BJ)": -0.75, "spread": "0.31 eV (58%)"}, "desorption_barrier_of_the_by_product_eV": {"r²SCAN+rVV10": 0.48, "rev-vdW-DF2": 0.4, "optB88-vdW": 0.45, "HSE06-D3(BJ)": 0.35, "spread": "0.13 eV (27%)"}, "vibrations": "calculated", "log10_prefactor_per_second_at_400_C": 12.7, "notes_on_the_results": {"doubts": ["Its path starts from a form in which a proton has moved. The one way there that DFT traced has a saddle above the rest of its path, at about -0.44 eV in r²SCAN+rVV10. The bound molecule lies behind that too, so it counts in the rate from the gas, but not in the barrier from there. Another way might be lower."]}}, "log10_rate_of_the_fastest_reaction_per_site_per_second": {"r²SCAN+rVV10": [2.2, 1.3, 0.7], "rev-vdW-DF2": [0.4, -0.1, -0.4], "optB88-vdW": [2.5, 1.5, 0.9], "HSE06-D3(BJ)": [2.7, 1.6, 1.0], "spread": [2.3, 1.7, 1.4]}, "notes_on_the_results": {"doubts": ["One of the face's protons moved to, or well towards, another atom under the bound molecule. The binding includes that, and no barrier to it was searched for."]}}}, "inhibitor_on_the_clean_surfaces": {"Mo(110)": {"cell": "1.12 nm², 64 atoms before the gas, 3×3 k-points and 510 eV", "whole_molecule": {"held_by": "10 bonds between its C and the face's Mo and 1 bond between its N and the face's Mo", "shortest_distances_Å": {"its C to the face's Mo": 2.2, "its N to the face's Mo": 2.3}, "its_most_stretched_bond": "C–C, by 5%", "bader_charge_of_the_bound_molecule_e": -0.97, "binding_energy_eV": {"r²SCAN+rVV10": -3.47, "rev-vdW-DF2": -3.16, "optB88-vdW": -2.94, "spread": "0.53 eV (15%)"}, "vibrations": "calculated", "desorption": {"log10_prefactor_per_second_at_400_C": 18.8, "log10_rate_constant_per_second": {"r²SCAN+rVV10": [-14.3, -6.9, -2.2], "rev-vdW-DF2": [-11.3, -4.6, -0.3], "optB88-vdW": [-9.2, -2.9, 1.0], "spread": [5.1, 4.0, 3.2]}}}, "fastest_reaction_by_r²SCAN+rVV10_at_400_C": {"equation": "aniline → NHPh* + H*, by N–H scission", "doubts": ["Some of these results are doubtful; see the notes after them."], "sort": "scission of its N–H bond", "lengths_at_its_top_Å": {"N–H, parting": 1.4}, "bader_charge_of_the_gas's_atoms_at_its_end_e": -1.69, "barrier_eV": {"r²SCAN+rVV10": 0.92, "rev-vdW-DF2": 0.9, "optB88-vdW": 0.92, "spread": "0.02 eV (2%)"}, "top_eV": {"r²SCAN+rVV10": -2.55, "rev-vdW-DF2": -2.26, "optB88-vdW": -2.02, "spread": "0.53 eV (21%)"}, "reaction_energy_eV": {"r²SCAN+rVV10": -3.72, "rev-vdW-DF2": -3.34, "optB88-vdW": -3.16, "spread": "0.56 eV (15%)"}, "vibrations": "calculated", "log10_prefactor_per_second_at_400_C": 13.5, "notes_on_the_results": {"doubts": ["By r²SCAN+rVV10 at 400 °C its H could return within a second, so its rate holds only if that H is carried off.", "Its reaction energy is that of a lower form of the product, to which no way was calculated."]}}, "log10_rate_of_the_fastest_reaction_per_site_per_second": {"r²SCAN+rVV10": [5.3, 5.3, 5.3], "rev-vdW-DF2": [5.3, 5.3, 5.3], "optB88-vdW": [5.3, 5.3, 5.3], "spread": [0.0, 0.0, 0.0]}, "other_reactions": [{"equation": "aniline → C₆H₆N* + H*, by C–H scission", "r²SCAN+rVV10": {"reaction_energy_eV": -3.48}}]}, "hydroxylated cristobalite": {"cell": "1.63 nm², 112 atoms before the gas, 1×1 k-points and 540 eV", "whole_molecule": {"held_by": "1 hydrogen bond between its N and the face's H and 1 hydrogen bond between its H and the face's O", "shortest_distances_Å": {"its N to the face's H": 1.89, "its H to the face's O": 2.09}, "bader_charge_of_the_bound_molecule_e": 0.07, "binding_energy_eV": {"r²SCAN+rVV10": -0.85, "rev-vdW-DF2": -0.77, "optB88-vdW": -0.93, "HSE06-D3(BJ)": -0.91, "ωB97M-V": -0.86, "spread": "0.16 eV (19%)"}, "vibrations": "calculated", "desorption": {"log10_prefactor_per_second_at_400_C": 17.2, "log10_rate_constant_per_second": {"r²SCAN+rVV10": [10.3, 11.9, 12.8], "rev-vdW-DF2": [11.0, 12.4, "at once"], "optB88-vdW": [9.5, 11.2, 12.3], "HSE06-D3(BJ)": [9.7, 11.4, 12.4], "ωB97M-V": [10.2, 11.8, 12.8], "spread": [1.5, 1.2, null]}}}, "fastest_reaction_by_r²SCAN+rVV10_at_400_C": {"equation": "OH* + aniline → NHPh* + H₂O", "sort": "condensation of its N–H with the face's O–H group", "lengths_at_its_top_Å": {"N–H, parting": 1.54, "Si–O, parting": 1.79, "H–O, forming": 1.06, "Si–N, forming": 1.95}, "barrier_eV": {"r²SCAN+rVV10": 1.72, "rev-vdW-DF2": 1.65, "optB88-vdW": 1.7, "HSE06-D3(BJ)": 1.73, "ωB97M-V": 1.8, "spread": "0.15 eV (9%)"}, "top_eV": {"r²SCAN+rVV10": 0.87, "rev-vdW-DF2": 0.88, "optB88-vdW": 0.76, "HSE06-D3(BJ)": 0.81, "ωB97M-V": 0.95, "spread": "0.19 eV (22%)"}, "reaction_energy_with_the_by_product_in_the_gas_eV": {"r²SCAN+rVV10": 0.7, "rev-vdW-DF2": 0.67, "optB88-vdW": 0.55, "HSE06-D3(BJ)": 0.51, "ωB97M-V": 0.59, "spread": "0.19 eV (27%)"}, "the_same_with_the_product_settled_to_a_lower_form_which_the_rates_do_not_use_eV": {"r²SCAN+rVV10": 0.17, "rev-vdW-DF2": 0.16, "optB88-vdW": 0.07, "HSE06-D3(BJ)": 0.05, "ωB97M-V": 0.12, "spread": "0.12 eV (71%)"}, "desorption_barrier_of_the_by_product_eV": {"r²SCAN+rVV10": 0.62, "rev-vdW-DF2": 0.59, "optB88-vdW": 0.62, "HSE06-D3(BJ)": 0.6, "ωB97M-V": 0.55, "spread": "0.07 eV (11%)"}, "vibrations": "calculated", "log10_prefactor_per_second_at_400_C": 11.7}, "log10_rate_of_the_fastest_reaction_per_site_per_second": {"r²SCAN+rVV10": [-8.9, -7.0, -5.8], "rev-vdW-DF2": [-8.9, -7.0, -5.8], "optB88-vdW": [-7.9, -6.2, -5.1], "HSE06-D3(BJ)": [-8.3, -6.6, -5.4], "ωB97M-V": [-9.6, -7.6, -6.2], "spread": [1.7, 1.4, 1.1]}, "other_reactions": [{"equation": "aniline → NHPh* + H*, by N–H scission, opening one of the face's Si–O bonds", "r²SCAN+rVV10": {"reaction_energy_eV": 0.7}, "notes_on_the_results": {"doubts": ["At 400 °C its product mostly falls back."]}}]}}, "inhibitor_layers": {"Mo(110)": {"form": "a layer of C₆H₆N from aniline, held by N–Mo and C–Mo bonds (aniline → C₆H₆N* + ½ H₂)", "molecules_in_the_cell": 4, "molecules_per_nm2": 2.6, "height_Å": 2.8, "bonds_to_the_face": {"N–Mo": {"for_each_molecule": 2.2, "mean_Å": 2.29}, "C–Mo": {"for_each_molecule": 9.5, "mean_Å": 2.43}}, "share_of_the_face_hidden_from_above": 0.93, "widest_opening_from_above_Å": 1.1, "widest_opening_with_one_missing_Å": 4.7, "energy_of_adding_the_first_eV": {"r²SCAN+rVV10": -3.3, "rev-vdW-DF2": -3.06, "optB88-vdW": -2.84, "spread": "0.46 eV (14%)"}, "loss_by_H₂": {"equation": "C₆H₆N* + H₂ → aniline + H*", "doubts": ["Some of these results are doubtful; see the notes after them."], "top_eV": {"r²SCAN+rVV10": 1.12, "rev-vdW-DF2": 1.14, "optB88-vdW": 1.23, "spread": "0.11 eV (10%)"}, "note": "In r²SCAN+rVV10 its top is crossed far faster than this, and the rate is set by the escape of what leaves.", "reaction_energy_with_the_by_product_adsorbed_eV": {"r²SCAN+rVV10": -0.27, "rev-vdW-DF2": -0.11, "optB88-vdW": -0.04, "spread": "0.23 eV (85%)"}, "reaction_energy_with_the_by_product_in_the_gas_eV": {"r²SCAN+rVV10": 2.42, "rev-vdW-DF2": 2.2, "optB88-vdW": 2.02, "spread": "0.40 eV (17%)"}, "the_same_with_the_product_settled_to_a_lower_form_which_the_rates_do_not_use_eV": {"r²SCAN+rVV10": 2.03, "rev-vdW-DF2": 1.83, "optB88-vdW": 1.66, "spread": "0.37 eV (18%)"}, "vibrations": "calculated", "notes_on_the_results": {"doubts": ["A stretch of its way has no located saddle, and a higher one may lie there.", "One of its bonds parts where no saddle was located, so its saddle is that of another stage.", "The layer is crowded, in that its weakest molecule gains 0.5 eV less than a lone one in r²SCAN+rVV10. Any one molecule's loss can relieve that, so a fast loss may only thin the layer."]}}}, "hydroxylated cristobalite": {"no_layer": "No layer was built, since by r²SCAN+rVV10 the whole molecule leaves within a second even at 100 °C, and no reaction that was found would leave a lasting product within an hour at 1 kPa and up to 400 °C."}}, "precursor_on_a_full_layer": {"Mo(110)": {"cell": "1.54 nm², with 140 atoms in the slab and its layer, 2×2 k-points and a cutoff of 510 eV", "doubts": ["Some of these results are doubtful; see the notes after them."], "whole_molecule": {"held_by": "the charge that it has traded with the surface, with hydrogen bonding of its Cl to an inhibitor's H", "shortest_distances_Å": {"its Cl to an inhibitor's H": 2.27}, "height_of_its_Mo_above_the_undisturbed_layer's_highest_heavy_atom_Å": 3.3, "bader_charge_of_the_bound_molecule_e": -0.88, "binding_energy_eV": {"r²SCAN+rVV10": -2.32, "rev-vdW-DF2": -1.84, "optB88-vdW": -2.09, "spread": "0.48 eV (21%)"}, "vibrations": "estimated", "desorption": {"log10_prefactor_per_second_at_400_C": 16.8, "log10_rate_constant_per_second": {"r²SCAN+rVV10": [-4.1, 0.6, 3.5], "rev-vdW-DF2": [0.5, 4.1, 6.4], "optB88-vdW": [-2.0, 2.3, 4.9], "spread": [4.6, 3.5, 2.9]}}}, "fastest_reaction_by_r²SCAN+rVV10_at_400_C": {"equation": "[C₆H₅N]H* + MoCl₅ → [C₆H₅N]MoCl₄* + HCl, where the inhibitor's group is in square brackets", "sort": "an attack at the inhibitor's own N–H", "lengths_at_its_top_Å": {"N–H, parting": 1.53, "H–Cl, forming": 1.43, "Mo–N, forming": 1.88}, "barrier_eV": {"r²SCAN+rVV10": 1.76, "rev-vdW-DF2": 1.5, "optB88-vdW": 1.49, "spread": "0.27 eV (15%)"}, "reaction_energy_with_the_by_product_in_the_gas_eV": {"r²SCAN+rVV10": -0.73, "rev-vdW-DF2": -0.54, "optB88-vdW": -0.74, "spread": "0.20 eV (27%)"}, "desorption_barrier_of_the_by_product_eV": {"r²SCAN+rVV10": 0.6, "rev-vdW-DF2": 0.57, "optB88-vdW": 0.63, "spread": "0.06 eV (10%)"}, "vibrations": "estimated", "log10_prefactor_per_second_at_400_C": 12.0}, "note_on_the_rates": "They take the molecule to wait as the bound ion, whose coverage isn't known. An empty site's rate, which is an upper limit, has a log10 of 2.3 at 400 °C in r²SCAN+rVV10.", "log10_rate_of_the_fastest_reaction_per_site_per_second": {"r²SCAN+rVV10": [-1.2, 1.1], "rev-vdW-DF2": [-2.4, 0.5, 0.4], "optB88-vdW": [-2.3, 2.0]}, "notes_on_the_results": {"doubts": ["The bound precursor is partly or wholly an ion, with no bond to the face or the layer. Such ions repel, so this binding holds only for about one to a cell, and doesn't show that they would fill the sites. No hybrid checked that transfer of charge, which semilocal functionals tend to overstate."]}}}, "precursor_on_a_layer_with_one_molecule_missing": {"Mo(110)": {"cell": "1.54 nm², with 127 atoms in the slab and its layer, 2×2 k-points and a cutoff of 510 eV", "not_searched": ["No further reaction was searched, since in the learned potential the precursor reacts freely with the face itself."], "whole_molecule": {"held_by": "bonding of its Mo to the face's Mo and bonding of its Cl to the face's Mo", "shortest_distances_Å": {"its Cl to the face's Mo": 2.48, "its Mo to the face's Mo": 2.53}, "height_of_its_Mo_above_the_undisturbed_layer's_highest_heavy_atom_Å": -0.2, "bader_charge_of_the_bound_molecule_e": -2.05, "binding_energy_eV": {"r²SCAN+rVV10": -6.45, "rev-vdW-DF2": -5.9, "optB88-vdW": -5.85, "spread": "0.60 eV (9%)"}, "vibrations": "estimated", "desorption": {"log10_prefactor_per_second_at_400_C": 18.1, "log10_rate_constant_per_second": {"r²SCAN+rVV10": [-42.8, -29.2, -20.6], "rev-vdW-DF2": [-37.5, -25.1, -17.2], "optB88-vdW": [-37.0, -24.7, -16.9], "spread": [5.8, 4.5, 3.7]}}}, "fastest_reaction_by_r²SCAN+rVV10_at_400_C": {"equation": "MoCl₅ → MoCl₄* + Cl*", "doubts": ["Some of these results are doubtful; see the notes after them."], "sort": "scission of its Mo–Cl bond", "reaction_energy_eV": {"r²SCAN+rVV10": -6.49, "rev-vdW-DF2": -5.87, "optB88-vdW": -5.77, "spread": "0.72 eV (11%)"}, "vibrations": "from the clean face and estimated", "notes_on_the_results": {"doubts": ["No barrier was found on the path to its product, so its rate is an upper limit.", "That nothing hinders its way from the gas is the learned potential's finding alone."]}}, "log10_rate_of_the_fastest_reaction_per_site_per_second": {"r²SCAN+rVV10": [4.1, 4.1, 4.0], "rev-vdW-DF2": [4.1, 4.1, 4.0], "optB88-vdW": [4.1, 4.1, 4.0], "spread": [0.0, 0.0, 0.0]}}}, "comparison": {"about": "These are calculated steps on ideal slabs, and no forecast of whether or where a film grows, even where the methods agree. A rule that we built on such steps called 22 of 50 published cases of selective deposition rightly (44%), where always saying “no selectivity” gets 25. What follows comes from the same states as the rates above. The precursor's uptake is how often an empty site gains it for at least a second. Where the bound molecule stays that long, every collision is assumed to count, less any that a calculated saddle before that state turns back. Otherwise it's the collisions times the chance of its likeliest reaction that leaves its central atom there. It has a range where a product can fall back or carry that atom off, or where the whole molecule, if it ignored its neighbours, would fill most sites but leaves within a second, as the further step that uses that state up takes a second or no time. Where r²SCAN+rVV10 has a by-product leave within that second, its calculated exit is the further step, and gives no range. By our own criterion the inhibitor stays where a lone molecule takes the layer's form within 100 s at 100 Pa, and then can't return to the gas within a second. A form that loses an H to a metal, or an acidic one to a bare metallic nitride's N or a metal's adsorbed O (whose hop to the metal is assumed), stays instead unless it's over 0.2 eV uphill in free energy, with that H adsorbed or gone as H₂ at 0.1 Pa, and always where we lack the H's energy. The layer is then taken to be complete, unless heat removes one of its molecules, or takes one over the top of a scission on a metal (other than a β hydrogen's), within a second, which may only thin it, and the precursor then has no rate. Nor has it where a form that wouldn't last crosses such a top, or loses one of two fragments other than H, sooner than it returns to the gas. Otherwise, where no form stays the surface is taken to be clean, though a few molecules may still break there, and where only another form does, whose layer wasn't calculated, the precursor has no rate. A layer is full by our own cut-off on what a further molecule gains, and a missing molecule's site is as it was before the inhibitor came. Further bonds, cross-links and reactions of a molecule's leftover ligands are left out, and only a few sorts of loss were searched. A form that has given off a by-product is assumed not to return, though on a hydroxylated oxide it might, by taking a neighbouring OH's proton.", "the_inhibitor's_fate": {"Mo(110)": {"note": "These leave out its decomposition, which has no calculated rate.", "r²SCAN+rVV10": ["stays unless it decomposes", "stays unless it decomposes", "stays unless it decomposes"], "rev-vdW-DF2": ["stays unless it decomposes", "stays unless it decomposes", "stays unless it decomposes"], "optB88-vdW": ["stays unless it decomposes", "stays unless it decomposes", "stays unless it decomposes"]}, "hydroxylated cristobalite": {"r²SCAN+rVV10": ["reacts too slowly to stay", "reacts too slowly to stay", "reacts too slowly to stay"], "rev-vdW-DF2": ["reacts too slowly to stay", "reacts too slowly to stay", "reacts too slowly to stay"], "optB88-vdW": ["reacts too slowly to stay", "reacts too slowly to stay", "reacts too slowly to stay"], "HSE06-D3(BJ)": ["reacts too slowly to stay", "reacts too slowly to stay", "reacts too slowly to stay"], "ωB97M-V": ["reacts too slowly to stay", "reacts too slowly to stay", "reacts too slowly to stay"]}}, "log10_of_the_precursor's_uptake_on_Mo(110)_over_that_on_hydroxylated cristobalite": {"without the inhibitor": {"r²SCAN+rVV10": [1.9, 2.8, 3.3], "rev-vdW-DF2": [3.7, 4.2, 4.5], "optB88-vdW": [1.6, 2.6, 3.1], "spread": [2.1, 1.6, 1.4]}}, "at_400_C": {"the inhibitor": "By r²SCAN+rVV10, on Mo(110) the inhibitor stays unless it decomposes, and on hydroxylated cristobalite it reacts too slowly to stay. On Mo(110) no rate is given for the layer's loss by heat. The film's own surface is like Mo(110), so in this model further doses of the inhibitor would fare on the film as they do there.", "without the inhibitor": "By r²SCAN+rVV10, on Mo(110) the precursor binds by 6.8 eV and stays, and is assumed to be taken up at every collision, which is an upper limit, as any barrier on its way in is left out. On hydroxylated cristobalite the precursor is taken up by reacting (O–H* + MoCl₅ → O–MoCl₄* + HCl), at about 10^1 s⁻¹. On hydroxylated cristobalite that reaction may have an easier way than the one that is given, so the rate may be too low. Its calculated uptake is at least tenfold faster on Mo(110) by all 3 methods. It's over 1 s⁻¹ on both by r²SCAN+rVV10 and optB88-vdW."}}, "run_times": {"about": "Measured hours of all the calculations that this pair draws on, most of which other records share. A card is a GPU.", "programs": ["dft", "dft", "PET-MAD-S 1.6.0", "simple-dftd3 1.7"], "r²SCAN+rVV10": {"core_hours": 1119.25, "card_hours": 0.94}, "rev-vdW-DF2": {"core_hours": 105.98}, "optB88-vdW": {"core_hours": 103.29}, "HSE06-D3(BJ)": {"core_hours": 45.84}, "ωB97M-V": {"core_hours": 53.63}, "searches, and other runs": {"core_hours": 288.02, "card_hours": 0.22}}}